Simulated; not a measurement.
{"formula": "Tm", "space_group": "P6_3/mmc", "property": "the elastic constants, and the bulk, shear and Young's moduli", "method": {"name": "small strains, starting from the crystal as relaxed in revPBE", "program": "our DFT code", "run_in": "revPBE", "as_run": ["Our DFT code strained the relaxed crystal, in revPBE."], "in_general": "The cell is strained slightly along each independent direction, its atoms are relaxed, and the elastic constants are read from the stresses, in the ground state's own method and magnetic order. The moduli are Hill's means for a dense polycrystal at 0 K. They say how a perfect crystal gives at first, and nothing of when it yields or breaks. Our DFT code, VASP or ABINIT gives the forces and stresses, and our own scripts fit the constants to them. Outside our DFT code they also relax the atoms, and they correct VASP's stress for its cutoff.", "caveats": ["Our PAW files hold the 4f electrons of Tm in the core, as those of a trivalent ion, so its 4f moments and levels are left out unless a method treats that shell by name."]}, "notes": ["Our DFT code strained the relaxed crystal, in revPBE."], "structure": {"cell": {"a": 3.597, "c": 5.592}, "sites": [["Tm", "2c", "1/3", "2/3", 0.25]], "relaxed_in": "revPBE", "starting_structure": "a measured one from the Crystallography Open Database"}, "values": {"bulk_modulus_in_GPa": 43, "shear_modulus_in_GPa": 29, "Young's_modulus_in_GPa": 72}, "notes_on_the_results": {"notes": ["Elastic constants in GPa (atoms relaxed under strains of about 2%, x along a and y in the plane of a and b): C₁₁ = 83.2, C₁₂ = 26.4, C₁₃ = 20.4, C₃₃ = 86.6, C₄₄ = 28.4.", "A polycrystal, by Hill's mean: bulk modulus 43.0 GPa, shear modulus 29.4 GPa, Young's modulus 71.7 GPa, Poisson's ratio 0.22."]}, "run_times": {"this_calculation": ["Our DFT code, revPBE relaxation in a fixed cell for the elastic constants, 2 runs (2 atoms, 7,935 k-points, 1 step): 4 s each on 4 vCPUs (AMD EPYC).", "Our DFT code, revPBE relaxation in a fixed cell for the elastic constants, 2 runs (2 atoms, 7,935 k-points, 3 steps): 13 to 15 s each on 16 vCPUs (AMD EPYC).", "Together these used 8.0 vCPU-minutes."]}}